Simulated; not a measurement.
{"material": "amorphous La₆₁Al₃₉ oxynitride with 15% N", "nominal_atomic_percent": {"Al": 16.28, "La": 25.47, "N": 8.74, "O": 49.51}, "how_its_cells_were_made": "The learned potential PET-MAD-S 1.6 cooled 6 melts of about 103 atoms (starting temperature 3700 to 4100 K) at 81 to 90 K/ps, with its pressure corrected to DFT's, to 45% of their starting temperature, and then to 300 K in a few ps. VASP, in r²SCAN+rVV10 without spin, then relaxed each glass's atoms and volume at 0 K. Springs kept the hot anions from pairing. So fast a quench leaves more disorder than a real glass has, and the composition may really crystallise or unmix.", "cell": "Number 5 of 6. One cell's values scatter about the glass's.", "atoms_in_the_cell": {"Al": 17, "La": 26, "N": 9, "O": 51}, "structure": {"method": "A learned potential's quench, last relaxed in r²SCAN+rVV10 by our DFT code.", "cubic_cell_side_angstrom": 11.552, "positions_angstrom": {"Al": [[5.97, 3.38, 3.79], [6.23, 9.03, 1.68], [6.79, 4.64, 6.5], [6.39, 6.4, 11.43], [1.16, 5.68, 2.42], [7.93, 0.07, 1.08], [6.95, 0.83, 9.86], [0.43, 0.28, 4.92], [10.3, 10.7, 2.08], [6.74, 3.14, 0.44], [3.64, 1.89, 10.92], [8.64, 7.76, 1.69], [10.99, 4.64, 8.23], [2.81, 9.32, 2.33], [3.39, 1.8, 4.73], [8.19, 4.91, 9.36], [3.94, 4.69, 5.73]], "La": [[3.33, 7.11, 0.1], [2.08, 1.51, 7.67], [8.3, 9.0, 10.1], [0.09, 7.65, 11.05], [10.08, 1.12, 10.62], [0.75, 4.05, 5.21], [5.06, 4.13, 9.28], [3.77, 4.01, 1.89], [9.92, 7.4, 7.41], [0.97, 9.85, 8.24], [6.22, 7.47, 7.5], [8.91, 1.81, 4.25], [4.44, 9.83, 9.57], [9.62, 4.82, 0.7], [0.31, 8.48, 4.36], [2.37, 6.59, 7.85], [6.22, 1.46, 6.71], [4.77, 7.12, 3.62], [3.62, 9.89, 5.9], [4.84, 0.54, 1.8], [9.42, 11.22, 7.21], [7.76, 9.42, 4.67], [1.24, 3.87, 10.5], [0.61, 2.0, 2.14], [9.26, 5.62, 4.45], [1.73, 10.85, 0.01]], "N": [[7.08, 3.29, 5.25], [6.66, 10.72, 2.0], [7.48, 1.5, 11.52], [7.26, 4.74, 11.01], [4.54, 2.25, 3.43], [5.05, 5.21, 7.07], [2.31, 2.35, 0.56], [1.54, 8.73, 1.16], [7.84, 0.14, 5.69]], "O": [[6.54, 10.63, 9.8], [9.73, 8.03, 5.14], [4.46, 8.8, 1.67], [9.59, 9.1, 2.4], [7.29, 4.08, 8.11], [5.74, 1.76, 8.98], [9.02, 10.67, 0.03], [2.49, 5.68, 5.7], [11.37, 11.55, 0.9], [4.99, 2.87, 0.04], [0.11, 6.24, 3.7], [0.73, 8.02, 6.76], [5.48, 7.24, 10.1], [0.53, 5.59, 0.73], [10.9, 2.9, 0.36], [1.62, 1.53, 4.5], [10.52, 9.02, 9.23], [6.94, 8.01, 2.96], [10.39, 3.56, 3.73], [8.76, 6.12, 2.33], [2.82, 6.26, 2.28], [7.15, 7.99, 0.51], [3.96, 8.36, 7.67], [3.12, 2.6, 9.4], [0.74, 3.49, 8.01], [2.85, 8.73, 3.99], [2.81, 11.08, 2.2], [8.15, 9.08, 7.38], [2.17, 8.75, 9.95], [10.52, 5.12, 6.6], [1.17, 10.7, 6.01], [1.6, 4.03, 2.96], [5.17, 5.99, 1.09], [9.16, 0.52, 2.31], [4.11, 0.6, 5.81], [3.17, 3.11, 5.94], [8.23, 6.65, 8.99], [5.62, 8.66, 5.37], [7.6, 6.16, 6.06], [8.43, 0.83, 8.83], [4.87, 4.83, 4.16], [3.09, 11.0, 8.2], [11.32, 10.92, 3.58], [9.83, 4.23, 9.51], [10.7, 1.15, 5.75], [6.8, 3.38, 2.21], [2.99, 5.4, 10.04], [3.94, 0.16, 11.06], [0.22, 6.07, 9.01], [0.39, 0.44, 9.24], [9.55, 7.31, 0.16]]}}, "density": {"method": "The volume that VASP's r²SCAN+rVV10 gave after the learned potential's quench.", "known_error": "It was 4% from the measured density (root mean square) in 45 oxide glasses and dense films.", "g_per_cm3": 5.4}, "thermal_conductivity": {"method": "Calculated by the harmonic theory of Allen and Feldman, in r²SCAN+rVV10 without spin, by our plane-wave PAW DFT code. That relaxed the cell's atoms again at its volume, to 0.003 eV/Å, and found its force constants by perturbation theory, at 500 eV and Γ. They were interpolated to 4×4×4 wavevectors, with the long-ranged forces of the Born charges. A mode's diffusivity sums its couplings to the others by the heat flux, and we gave that sum's delta function a Gaussian's standard deviation of 0.98 meV, which is four spacings of the lower half of the modes. The modes have Bose–Einstein statistics, and the structure is frozen at every temperature. Anharmonicity, the long free paths of sound waves, any electrons' heat and a film's interfaces are left out.", "known_error": "It usually reads low, and it failed its check on films. For about 55 bulk oxide glasses at room temperature, it gave a median 0.8 of the measured value, and 0.65 to 1.1 for eight in ten. About a quarter of those were measured as diffusivities, which we multiplied by our own heat capacities. For 19 oxide and nitride films the median was 0.8 too, but that range was 0.5 to 1.6, and it predicted the changes between one laboratory's films no better than assuming none. In–Zn and In–Ga–Zn oxides read 0.45 to 0.75, and no oxide of Hf or Zr could be checked. Other temperatures are nearly unchecked, and the cold values can be much lower still, as Si₃N₄'s was at 100 K.", "at_300_k_w_per_m_k": 0.781, "along_x_y_and_z_at_300_k_w_per_m_k": [0.826, 0.775, 0.742], "by_temperature_w_per_m_k": {"100 K": 0.409, "150 K": 0.558, "200 K": 0.661, "250 K": 0.732, "300 K": 0.781, "400 K": 0.841, "500 K": 0.874, "600 K": 0.893}}, "dielectric_response": {"method": "Perturbation theory in r²SCAN+rVV10 by our DFT code, on a shifted 2×2×2 mesh, with the ions' part from the harmonic modes at Γ. One soft mode can dominate that part in a cell.", "known_error": "These weren't themselves checked against measurements. In 356 oxide cells both constants were a median 2% above those of a method in VASP, whose static constant erred by about 25% against measured oxides. That one was 1.6 to 1.8 times too high for five of nine films with much La or Zr, and only 0.4 to 0.6 of the four highest measured constants, those of Nb₂O₅, SrTa₂O₆, LaLuO₃ and a bismuth borate.", "electronic_dielectric_constant": 4.17, "static_dielectric_constant": 26.5, "mean_born_charges_e": {"Al": 2.63, "La": 3.99, "N": -2.79, "O": -2.42}}, "run_times": ["r²SCAN+rVV10 relaxation, perturbation theory with a field and Allen–Feldman sums in our DFT code (103 atoms): 581 s on 16 vCPUs (AMD EPYC)."]}